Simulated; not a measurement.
{"formula": "C11H15N3O6", "space_group": "P-1", "property": "Bader charges", "method": {"name": "r²SCAN+rVV10, with Bader's analysis of the density", "program": "our DFT code", "known_error": "In our tests on over 100 crystals, our DFT code's and VASP's mean charges of an element differed by 0.01 e in the median, and by about 0.3 e at most, in perchlorates, where our DFT code's match a calculation with all the electrons."}, "notes": ["Sites are numbered by element in the order of the structure's list, and are given only where an element's atoms differ by 0.05 e or more.", "A Bader charge is not an oxidation state: in a salt it's usually smaller, and in an alloy it also counts how the atoms share the space.", "Our own script averages the atoms' charges, and gives any maximum of the density on a bond between two like atoms of a non-metal or metalloid to those atoms."], "caution": "The crystal's structure or ground state is in some doubt; see the notes after the results.", "values": {"mean_charges_e": {"C": 0.31, "H": 0.32, "O": -1.0, "N": -0.76}, "charges_of_unlike_sites_e": {"C1": 0.01, "C2": 0.03, "C3": 0.22, "C4": -0.02, "C5": 0.42, "C6": 0.0, "C7": -0.03, "C8": 0.36, "C9": 0.34, "C10": 1.05, "C11": 1.06, "H1": 0.12, "H2": 0.08, "H3": 0.1, "H4": 0.63, "H5": 0.62, "H6": 0.14, "H7": 0.63, "H8": 0.63, "H9": 0.1, "H10": 0.14, "H11": 0.1, "H12": 0.12, "H13": 0.64, "H14": 0.14, "H15": 0.61, "O1": -1.28, "O2": -1.27, "O3": -0.5, "O4": -0.49, "O5": -1.25, "O6": -1.18, "N1": -1.31, "N2": 0.36, "N3": -1.34}, "mean_basin_volumes_Å3": {"C": 9.6, "H": 4.1, "O": 17.0, "N": 11.1}}, "structure": {"cell": {"a": 6.86, "b": 8.056, "c": 11.199, "alpha": 90.05, "beta": 85.92, "gamma": 80.09}, "sites": [["C", "2i", 0.0704, 0.29, 0.4232], ["C", "2i", 0.0789, 0.8077, 0.3911], ["C", "2i", 0.0772, 0.7792, 0.5134], ["C", "2i", 0.0709, 0.2402, 0.6705], ["C", "2i", 0.1782, 0.5974, 0.069], ["C", "2i", 0.2221, 0.3322, 0.4853], ["C", "2i", 0.2213, 0.3102, 0.6092], ["C", "2i", 0.3314, 0.6806, 0.0871], ["C", "2i", 0.3556, 0.3939, 0.8064], ["C", "2i", 0.3837, 0.3658, 0.6712], ["C", "2i", 0.3893, 0.4273, 0.1634], ["H", "2i", 0.0646, 0.31, 0.328], ["H", "2i", 0.0452, 0.641, 0.0241], ["H", "2i", 0.0707, 0.2197, 0.7658], ["H", "2i", 0.1082, 0.9539, 0.8773], ["H", "2i", 0.1432, 0.2396, 0.1233], ["H", "2i", 0.1977, 0.8609, 0.3456], ["H", "2i", 0.1921, 0.0444, 0.9808], ["H", "2i", 0.2384, 0.0708, 0.1804], ["H", "2i", 0.2339, 0.4999, 0.8251], ["H", "2i", 0.3389, 0.388, 0.4397], ["H", "2i", 0.3134, 0.2839, 0.8511], ["H", "2i", 0.3592, 0.8035, 0.0612], ["H", "2i", 0.4296, 0.9973, 0.7968], ["H", "2i", 0.4661, 0.319, 0.2078], ["H", "2i", 0.4807, 0.0268, 0.3344], ["O", "2i", 0.1332, 0.118, 0.1287], ["O", "2i", 0.2204, 0.0062, 0.897], ["O", "2i", 0.2631, 0.7577, 0.6776], ["O", "2i", 0.3434, 0.9158, 0.5327], ["O", "2i", 0.4521, 0.9918, 0.2556], ["O", "2i", 0.4689, 0.6037, 0.3848], ["N", "2i", 0.2156, 0.4387, 0.1172], ["N", "2i", 0.2391, 0.8203, 0.5786], ["N", "2i", 0.4657, 0.5701, 0.1464]], "relaxed_in": "r²SCAN+rVV10", "starting_structure": "a measured one from the Crystallography Open Database"}, "ground_state": {"method": "r²SCAN+rVV10", "program": "our DFT code", "energy_above_hull_meV_per_atom": 281, "magnetic_order": "none"}, "notes_on_the_results": {"notes": ["The remaining notes are on the crystal's structure and ground state.", "Its volume ends 10% smaller than in the measured structure from which it began. The calculation leaves out thermal and zero-point expansion.", "In our tests on crystals of molecules, so narrow a gap in r²SCAN+rVV10 was typically 25 to 40% narrower than HSE06's, which may itself be too narrow."]}, "run_times": {"this_property": ["Our DFT code, r²SCAN+rVV10 single point with Bader charges (70 atoms, 72 k-points): 55 s on 16 vCPUs (Intel Xeon)."]}}